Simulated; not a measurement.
{"formula": "Ba2CdReO6", "space_group": "Fm-3m", "property": "effective masses", "method": {"name": "r²SCAN without spin–orbit coupling or phonons, as the bare bands' conductivity masses, averaged over each edge's carriers at 300 K", "program": "The DFT code and BoltzTraP2 26.3.1", "known_error": "We have no test on magnets or on bands as narrow as its holes', whose masses depend strongly on the functional, and whose real carriers often hop as small polarons."}, "notes": ["The distance to the next band is the least at one k-point, among the states within 0.1 eV of the edge.", "The masses are averaged over magnetic domains.", "A density-of-states mass is that of one band with both spins which would hold as many carriers.", "Spin–orbit coupling on its heavy atoms can change the masses markedly.", "The moments are held in their order, which a real crystal may have lost at 300 K. Another order, even of nearly the same energy, can halve or double a heavy mass.", "Coordinates of k are in the reciprocal axes of the conventional cell.", "The remaining notes are on the crystal's structure and ground state.", "The ground state's two gaps alone don't show whether spin–orbit coupling has inverted the bands.", "The magnetic orders were compared without spin–orbit coupling, which is strong on Re, and can change which is lowest.", "r²SCAN can choose the wrong magnetic order, or give one to a crystal that really has none."], "caution": "Some of these results are doubtful; see the notes after them.", "values": {"electron_mass_mₑ": 2.4, "electron_density_of_states_mass_mₑ": 5.2, "effective_density_of_conduction_states_at_300_K_per_cm3": 3e+20, "conduction_bottom_at": "near k = (0.59, 0.37, 0.37)", "distance_to_the_next_conduction_band_of_its_spin_eV": 0.07, "distance_to_the_conduction_bottom_of_the_other_spin_eV": 0.26, "hole_mass_mₑ": 5.6, "hole_density_of_states_mass_mₑ": 11, "effective_density_of_valence_states_at_300_K_per_cm3": 8.8e+20, "valence_top_at": "near k = (0.29, 0.29, 0)", "distance_to_the_next_valence_band_of_its_spin_eV": 2.44, "distance_to_the_valence_top_of_the_other_spin_eV": 2.48}, "structure": {"cell": {"a": 8.34}, "sites": [["Ba", "8c", 0.25, 0.25, 0.25], ["Cd", "4a", 0, 0, 0], ["Re", "4b", 0.5, 0.5, 0.5], ["O", "24e", 0.2703, 0, 0]], "relaxed_in": "r²SCAN", "starting_structure": "a calculated one from the Materials Project"}, "ground_state": {"method": "r²SCAN", "program": "dft", "energy_above_hull_meV_per_atom": 0, "magnetic_order": "ferromagnetic"}, "notes_on_the_results": {"notes": ["HSE06 puts the valence top near k = (0.5, 0.5, 0), so the holes' masses may differ from these.", "The gap of these bands, 0.18 eV, is well under HSE06's, 1.38, but HSE06 can overstate the gaps of such compounds, so either may be the nearer.", "The real crystal may be a metal, without these band edges.", "The remaining notes are on the crystal's structure and ground state.", "A distortion to a lower symmetry strains the crystal by up to 0.4% and shifts atoms by up to 0.02 Å, which is averaged out in the structure that is given.", "Without a U, the gap in r²SCAN of a compound with moments on an open d shell can be several times too narrow."]}, "run_times": {"this_property": ["r²SCAN single point with band energies, 6 runs (10 atoms, 7×7×7 k-mesh, spin-polarised): from 9 s (bands at 44 k-points) to 22 s (bands at 320 k-points) on 16 vCPUs (AMD EPYC), summing to 92 s.", "r²SCAN single point with band energies (10 atoms, 7×7×7 k-mesh, bands at 2 k-points, spin-polarised): 11 s on 4 vCPUs (AMD EPYC).", "BoltzTraP2, band interpolation and Boltzmann transport (10 atoms, 4 bands, 579 irreducible k-points): 19 s on 4 vCPUs (Intel Xeon).", "Together these used 27 vCPU-minutes."]}}